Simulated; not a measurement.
{"formula": "La2ScPt2", "space_group": "P4/mbm", "property": "plasma frequency and Fermi velocity", "method": {"name": "r²SCAN", "program": "The DFT code and BoltzTraP2 26.3.1", "known_error": "In our tests on 28 metals, its plasma frequencies missed the measured ones by 13% in the median and were mostly too high, most of all in the magnets Fe and FeSn, at 1.7 and 2.6 times the measured."}, "notes": ["BoltzTraP2 interpolated the bands from 1395 irreducible k-points. The sums over the Fermi surface are at 300 K, without spin–orbit coupling. The plasma frequency is Drude's, unscreened. All electrons are taken to have one mean free path λ, which isn't calculated. Correlations that make electrons heavier are left out.", "These are the figures of the magnetic order that is given, and can change much with that order."], "caution": "The crystal's structure or ground state is in some doubt; see the notes after the results.", "values": {"plasma_frequency_eV": 2.86, "rms_fermi_velocity_1e5_m_per_s": 2.61, "resistivity_times_mean_free_path_1e-16_ohm_m2": 17.6, "lowest_plasma_frequency_eV": 2.7, "highest_plasma_frequency_eV": 3.15, "resistivity_times_mean_free_path_along_best_axis_1e-16_ohm_m2": 14.6, "resistivity_times_mean_free_path_along_worst_axis_1e-16_ohm_m2": 19.7, "spin_polarisation_of_current_percent": -1}, "structure": {"cell": {"a": 7.707, "c": 4.196}, "sites": [["La", "4g", 0.168, 0.668, 0], ["Sc", "2b", 0, 0, 0.5], ["Pt", "4h", 0.3595, 0.8595, 0.5]], "relaxed_in": "r²SCAN", "starting_structure": "a calculated one from the Alexandria database"}, "ground_state": {"method": "r²SCAN", "program": "dft", "energy_above_hull_meV_per_atom": 84, "magnetic_order": "ferromagnetic", "kind_of_order_is_decided_in_this_method": false}, "notes_on_the_results": {"notes": ["The plasma frequency is 2.70 eV in the ab plane and 3.15 along c, with a root mean square of 2.86.", "The resistivity times λ is 19.7 × 10⁻¹⁶ Ω m² in the ab plane and 14.6 along c, with a harmonic mean of 17.6.", "The mean plasma frequency is 2.01 eV for the majority spin and 2.03 eV for the minority spin, which add in squares. In these sums the two spins have 0.58 and 0.56 states per eV and atom, with root-mean-square velocities of 2.59 and 2.64 × 10⁵ m/s. With one relaxation time, the current's spin polarisation is 1%, in favour of the minority spin.", "The remaining notes are on the crystal's structure and ground state.", "The magnetic order is undecided, since the lowest states are too close to rank with confidence. DFT often gives a metal weak moments that the real one lacks, so this one's may not be real.", "The moments vanish in a run with spin–orbit coupling, so the magnetic order that is given may exist only without it."]}, "run_times": {"this_property": ["r²SCAN single point with band energies, 11 runs (10 atoms, 350 k-points, spin-polarised): from 21 s (bands at 42 k-points) to 48 s (bands at 560 k-points) on 16 vCPUs (AMD EPYC), summing to 7.1 min.", "BoltzTraP2, band interpolation and Boltzmann transport, 5 runs (10 atoms, 16 bands): from 4 s (42 irreducible k-points) to 18 s (1,395 irreducible k-points) on 4 vCPUs (Intel Xeon), summing to 36 s.", "Together these used 1.9 vCPU-hours."]}}